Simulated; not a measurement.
{"formula": "Li4Sc3SbS8", "space_group": "R-3m", "property": "effective masses", "method": {"name": "r²SCAN without spin–orbit coupling or phonons, as the bare bands' conductivity masses, averaged over each edge's carriers at 300 K", "program": "The DFT code and BoltzTraP2 26.3.1", "known_error": "In our tests against HSE06 with spin–orbit coupling, r²SCAN's mean masses were 8% off for the electrons of 12 semiconductors and 13% off for the holes of nine, which were mostly too light."}, "notes": ["A carrier's mass is the harmonic mean over directions.", "The distance to the next band is the least at one k-point, among the states within 0.1 eV of the edge.", "The calculated cell is nearly 4 copies of a smaller one. That folds the bands, so the next band can be the same one, brought from another wavevector.", "The remaining notes are on the crystal's structure and ground state.", "The gap in r²SCAN is typically 20 to 30% too narrow, by our tests."], "values": {"electron_mass_mₑ": 0.84, "electron_masses_by_direction_mₑ": {"in the ab plane": 0.74, "along c": 1.1}, "electron_density_of_states_mass_mₑ": 1.4, "effective_density_of_conduction_states_at_300_K_per_cm3": 4e+19, "distance_to_the_next_conduction_band_eV": 0.0, "hole_mass_mₑ": 0.71, "hole_masses_by_direction_mₑ": {"in the ab plane": 0.58, "along c": 1.4}, "hole_density_of_states_mass_mₑ": 2.8, "effective_density_of_valence_states_at_300_K_per_cm3": 1.2e+20, "distance_to_the_next_valence_band_eV": 1.41}, "structure": {"cell": {"a": 7.509, "c": 18.273}, "sites": [["Li", "3a", 0, 0, 0], ["Li", "9e", 0.5, 0, 0], ["Sc", "9d", 0.5, 0, 0.5], ["Sb", "3b", 0, 0, 0.5], ["S", "6c", 0, 0, 0.2462], ["S", "18h", 0.1613, 0.8387, 0.0858]], "relaxed_in": "r²SCAN", "starting_structure": "a calculated one from the Alexandria database"}, "ground_state": {"method": "r²SCAN", "program": "dft", "energy_above_hull_meV_per_atom": 22, "magnetic_order": "none"}, "notes_on_the_results": {"notes": ["Two bands meet at the conduction bottom, to within 5 meV."]}, "run_times": {"this_property": ["r²SCAN single point with band energies (16 atoms, 3×3×3 k-mesh, bands at 32 k-points): 19 s on 4 vCPUs (Intel Xeon).", "r²SCAN single point with band energies, 5 runs (16 atoms, 3×3×3 k-mesh): from 12 s (bands at 194 k-points) to 53 s (bands at 320 k-points) on 16 vCPUs (Intel Xeon), summing to 2.1 min.", "BoltzTraP2, band interpolation and Boltzmann transport (16 atoms, 4 bands, 700 irreducible k-points): 14 s on 4 vCPUs (Intel Xeon).", "Together these used 36 vCPU-minutes."]}}